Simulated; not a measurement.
{"formula": "CoNi", "space_group": "Pmma", "property": "plasma frequency and Fermi velocity", "method": {"name": "r²SCAN", "program": "The DFT code and BoltzTraP2 26.3.1", "known_error": "In our tests on 28 metals, its plasma frequencies missed the measured ones by 13% in the median and were mostly too high, most of all in the magnets Fe and FeSn, at 1.7 and 2.6 times the measured."}, "notes": ["BoltzTraP2 interpolated the bands from 744 irreducible k-points. The sums over the Fermi surface are at 300 K, without spin–orbit coupling. The plasma frequency is Drude's, unscreened. All electrons are taken to have one mean free path λ, which isn't calculated. Correlations that make electrons heavier are left out.", "These are the figures of the magnetic order that is given, and can change much with that order.", "The remaining notes are on the crystal's structure and ground state.", "r²SCAN can give a metal moments that are too large, or that the real one lacks, and can choose the wrong order."], "values": {"plasma_frequency_eV": 6.85, "rms_fermi_velocity_1e5_m_per_s": 6.08, "resistivity_times_mean_free_path_1e-16_ohm_m2": 7.94, "lowest_plasma_frequency_eV": 6.28, "highest_plasma_frequency_eV": 7.48, "resistivity_times_mean_free_path_along_best_axis_1e-16_ohm_m2": 6.72, "resistivity_times_mean_free_path_along_worst_axis_1e-16_ohm_m2": 10.4, "spin_polarisation_of_current_percent": 63}, "structure": {"cell": {"a": 4.007, "b": 2.437, "c": 4.353}, "sites": [["Co", "2e", 0.25, 0, 0.1585], ["Ni", "2f", 0.25, 0.5, 0.6584]], "relaxed_in": "r²SCAN", "starting_structure": "a calculated one from the Alexandria database"}, "ground_state": {"method": "r²SCAN", "program": "dft", "energy_above_hull_meV_per_atom": 0, "magnetic_order": "ferromagnetic"}, "notes_on_the_results": {"notes": ["The plasma frequency is 7.48 eV along b, 6.75 along a and 6.28 along c, with a root mean square of 6.85.", "The resistivity times λ is 6.72 × 10⁻¹⁶ Ω m² along b, 7.55 along a and 10.4 along c, with a harmonic mean of 7.94.", "The mean plasma frequency is 6.19 eV for the majority spin and 2.95 eV for the minority spin, which add in squares. In these sums the two spins have 0.13 and 0.39 states per eV and atom, with root-mean-square velocities of 10.9 and 3.03 × 10⁵ m/s. With one relaxation time, the current's spin polarisation is 63%, in favour of the majority spin."]}, "run_times": {"this_property": ["r²SCAN single point with band energies, 3 runs (4 atoms, 4,752 k-points, spin-polarised): from 15 s (bands at 320 k-points) to 22 s (bands at 287 k-points) on 16 vCPUs (AMD EPYC), summing to 57 s.", "BoltzTraP2, band interpolation and Boltzmann transport, 2 runs (4 atoms, 12 bands): 23 s (287 irreducible k-points) and 24 s (744 irreducible k-points) on 4 vCPUs (Intel Xeon).", "Together these used 18 vCPU-minutes."]}}